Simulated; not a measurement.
{"formula": "Eu2Pb", "space_group": "Pnma", "property": "magnetic moments under pressure", "method": {"name": "r²SCAN, from cells of slightly less and more volume with the shape and atoms relaxed, at 0 K", "program": "dft", "known_error": "In our tests of r²SCAN on three strongly magnetic metals, the net moment's fall with pressure was within 12% of the measured one in two of them, but three times too small in YFe₂, and in 29 crystals whose d ln m/d ln V was 1 or more, another meta-GGA found no magnetic order in half, and typically differed by a factor of two in the rest."}, "notes": ["The values leave out spin–orbit coupling.", "The remaining notes are on the crystal's structure and ground state.", "r²SCAN puts Eu's filled 4f levels too high, which narrows the gap of a compound of divalent Eu or closes it, and its volume can be 5% too small.", "r²SCAN can choose the wrong magnetic order in a metal."], "caution": "The crystal's structure or ground state is in some doubt; see the notes after the results.", "structure": {"cell": {"a": 7.462, "b": 5.519, "c": 9.945}, "sites": [["Eu", "4c", 0.0114, 0.25, 0.2151], ["Eu", "4c", 0.2033, 0.25, 0.5842], ["Pb", "4c", 0.2426, 0.25, 0.9112]], "relaxed_in": "r²SCAN", "starting_structure": "a calculated one from the Open Quantum Materials Database"}, "values": {"log_moment_slope_with_log_volume": -0.03, "hydrostatic_bulk_modulus_GPa": 19.5}, "ground_state": {"method": "r²SCAN", "program": "dft", "energy_above_hull_meV_per_atom": 0, "magnetic_order": "antiferromagnetic"}, "notes_on_the_results": {"notes": ["With 2% less and more volume (steps of 0.02 in ln V), and the shape and atoms relaxed, in the same magnetic order, the pressure changes by +0.40 and −0.38 GPa, which is a bulk modulus of 19.5 GPa. Each 1% of volume changes a by 0.77%, b by −0.17% and c by 0.40%.", "The integral of the spin density's size, which is 4.91 μB per atom, changes by +0.07% when squeezed and by −0.07% when stretched, so d ln m/d ln V is −0.03.", "The remaining notes are on the crystal's structure and ground state.", "Spin–orbit coupling takes the ground state's density of states at the Fermi level from 0.12 to 0.52 per eV per atom. So large a change may come from a sharp peak, and is then unreliable."]}, "run_times": {"this_property": ["r²SCAN relaxation in a fixed cell, 8 runs (12 atoms, 224 k-points, spin-polarised): from 86 s (2 steps) to 2.5 min (4 steps) on 16 vCPUs, summing to 16 min."]}}